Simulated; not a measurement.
{"formula": "Pd3PtSi4", "space_group": "Pm", "property": "relaxed structure and formation energy", "method": {"name": "r²SCAN", "program": "dft", "known_error": "On alloys and other crystals with few anions or none in our tests, it missed measured formation enthalpies by 0.05 eV per atom and volumes by 1.5% on average. Its competing phases and elements may have used one too. Put on one zero, their energies agreed within 0.13 meV per atom in nine of ten, but about one magnetic run in fifty ended in another state."}, "notes": ["A learned potential took the relaxation's first steps, and DFT finished it. No distortion of lower symmetry was looked for, except any that an order of spins or orbitals brings, so the crystal may be unstable against one.", "The values with spin–orbit coupling rest on a further run, with no atom moved. All the others leave it out.", "The hull is built from a list of measured and predicted phases of these elements, in the same method. Most of those were relaxed by a learned potential and then loosely by DFT, which in a few left the potential's cell as it was.", "In our tests the cohesive energies of 22 transition metals missed by 0.4 eV per atom on average, and a compound carries its elements' errors in proportion.", "The states at the Fermi level are averaged over about 0.1 eV.", "A label such as Pd1 counts that element's sites, in the structure's order.", "The formation energy is relative to fcc Pd (ferromagnetic in r²SCAN, unlike the real metal; the moments lower that metal by about 10 meV per Pd atom), fcc Pt and diamond Si.", "Our list of phases has no other structure of this formula, so none was compared."], "structure": {"cell": {"a": 5.577, "b": 3.506, "c": 6.076, "beta": 90.03}, "sites": [["Pd", "1a", 0, 0, 0], ["Pd", "1a", 0.4991, 0, 0.8883], ["Pd", "1b", 0.0018, 0.5, 0.3818], ["Pt", "1b", 0.5015, 0.5, 0.5015], ["Si", "1a", 0.3253, 0, 0.2703], ["Si", "1a", 0.8201, 0, 0.6168], ["Si", "1b", 0.1769, 0.5, 0.7669], ["Si", "1b", 0.6782, 0.5, 0.1178]], "relaxed_in": "r²SCAN", "before_relaxation": {"source": "a guess, made by putting other elements into another crystal's structure, and relaxing or resizing it with learned potentials", "space_group": "Pm", "cell": {"a": 5.605, "b": 3.467, "c": 6.11, "beta": 90.01}, "sites": [["Pd", "1a", 0, 0, 0], ["Pd", "1a", 0.4994, 0, 0.8868], ["Pd", "1b", 0.0015, 0.5, 0.3793], ["Pt", "1b", 0.5016, 0.5, 0.5019], ["Si", "1a", 0.3272, 0, 0.2665], ["Si", "1a", 0.8227, 0, 0.6188], ["Si", "1b", 0.1758, 0.5, 0.7627], ["Si", "1b", 0.6757, 0.5, 0.1194]]}}, "values": {"formation_energy_eV_per_atom": -0.562, "energy_above_hull_meV_per_atom": 2, "cohesive_energy_eV_per_atom": 5.14, "band_gap_eV": 0.0, "states_at_fermi_level_per_eV_per_atom": 0.25, "unenhanced_sommerfeld_coefficient_mJ_per_K2_per_mol_of_atoms": 0.58, "density_g_per_cm3": 8.76, "volume_Å3_per_atom": 14.85, "magnetic_order": "none", "formation_energy_with_spin_orbit_eV_per_atom": -0.555, "band_gap_with_spin_orbit_eV": 0.0, "states_at_fermi_level_with_spin_orbit_per_eV_per_atom": 0.25, "dimensions_of_bonding": 3, "is_polar": true, "nearest_neighbours_Å": {"Pd–Si": 2.41, "Pt–Si": 2.42}, "neighbours": {"Pd1": "6 Si at 2.45 to 2.61 Å and 4 Pd (2 at 2.87 and 2 at 2.91 Å)", "Pd2 and Pd3": "6 Si at 2.41 to 2.62 Å, 2 Pd at 2.87 to 2.91 Å and 2 Pt at 2.88 to 2.93 Å", "Pt": "6 Si at 2.42 to 2.59 Å and 4 Pd (2 at 2.88 and 2 at 2.93 Å)", "Si1": "4 Pd (1 at 2.45, 1 at 2.52 and 2 at 2.61 Å), 2 Pt at 2.45 Å and 2 Si at 2.79 Å", "Si2": "4 Pd (1 at 2.43, 2 at 2.48 and 1 at 2.54 Å), 2 Pt at 2.59 Å and 2 Si at 2.80 Å", "Si3": "1 Pt at 2.42 Å, 5 Pd (2 at 2.46, 1 at 2.53 and 2 at 2.62 Å) and 2 Si at 2.80 Å", "Si4": "5 Pd (1 at 2.41, 2 at 2.45 and 2 at 2.61 Å), 1 Pt at 2.53 Å and 2 Si at 2.79 Å"}, "shortest_distances_of_other_pairs_Å": {"Pt–Pt": 3.51}, "lowest_mixture_of_other_formulas": [{"formula": "PdPtSi2", "space_group": "P2_1/m", "share_of_atoms": 0.5, "formation_energy_eV_per_atom": -0.615, "structure_is_by_analogy": true}, {"formula": "Pd2Si", "space_group": "P-62m", "share_of_atoms": 0.375, "formation_energy_eV_per_atom": -0.683, "structure_is_from": "the Materials Project"}, {"formula": "Si", "share_of_atoms": 0.125}], "energy_above_that_mixture_meV_per_atom": 2}, "notes_on_the_results": {"notes": ["The relaxed crystal is itself among the listed phases, one built by analogy with a form of Pd₃PtGe₄.", "No lower state came from starting with parallel spins."]}, "run_times": {"relaxation_and_ground_state": ["The learned potential PET-MAD, first guess at the structure, which DFT may not use (8 atoms): 12 s on 4 vCPUs (AMD EPYC).", "r²SCAN single point, 4 runs (8 atoms): from 12 s (280 k-points, light settings) to 33 s (280 k-points, spin-polarised, light settings) on 4 vCPUs (AMD EPYC), summing to 86 s.", "r²SCAN single point (8 atoms, 672 k-points): 13 s on 16 vCPUs (AMD EPYC).", "r²SCAN relaxation, 2 runs (8 atoms, 6 steps): 15 s (320 k-points) and 22 s (672 k-points) on 16 vCPUs.", "r²SCAN single point with band energies (8 atoms, 400 k-points, bands at 492 k-points): 18 s on 16 vCPUs (AMD EPYC).", "r²SCAN single point with density of states (8 atoms, 160 k-points, 1,280-point k-mesh for the density of states): 14 s on 16 vCPUs (AMD EPYC).", "r²SCAN+SOC single point with density of states (8 atoms, 160 k-points, 1,280-point k-mesh for the density of states): 39 s on 16 vCPUs (AMD EPYC).", "Together these used 39 vCPU-minutes."]}}